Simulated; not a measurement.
{"formula": "Fe2Ni5Ga", "space_group": "Fmmm", "property": "Bader charges", "method": {"name": "r²SCAN, with Bader's analysis of the density", "program": "our DFT code", "known_error": "In our tests on over 100 crystals, our DFT code's and VASP's mean charges of an element differed by 0.01 e in the median, and by about 0.3 e at most, in perchlorates, where our DFT code's match a calculation with all the electrons."}, "notes": ["Sites are numbered by element in the order of the structure's list, and are given only where an element's atoms differ by 0.05 e or more.", "A Bader charge is not an oxidation state: in a salt it's usually smaller, and in an alloy it also counts how the atoms share the space.", "Our own script averages the atoms' charges, and gives any maximum of the density on a bond between two like atoms of a non-metal or metalloid to those atoms.", "Electrons between the atoms, as in an electride, count as an atom's unless the density has a maximum there.", "The remaining notes are on the crystal's structure and ground state.", "r²SCAN puts the magnetic metals Cr, Fe and Co too low in energy beside many of their compounds, so one that has been made can seem unstable, most of all where that element is among its competing phases.", "r²SCAN can give a metal moments that are too large, or that the real one lacks, and can choose the wrong order."], "values": {"mean_charges_e": {"Fe": 0.4, "Ni": -0.23, "Ga": 0.33}, "charges_of_unlike_sites_e": {"Ni1": -0.15, "Ni2": -0.24}, "mean_basin_volumes_Å3": {"Fe": 10.5, "Ni": 11.4, "Ga": 11.4}}, "structure": {"cell": {"a": 5.04, "b": 6.927, "c": 10.237}, "sites": [["Fe", "8i", 0, 0, 0.2454], ["Ni", "4a", 0, 0, 0], ["Ni", "16j", 0.25, 0.25, 0.1254], ["Ga", "4b", 0, 0, 0.5]], "relaxed_in": "r²SCAN", "starting_structure": "a calculated one from the Alexandria database"}, "ground_state": {"method": "r²SCAN", "program": "our DFT code", "energy_above_hull_meV_per_atom": 30, "magnetic_order": "ferromagnetic"}, "run_times": {"this_property": ["Our DFT code, r²SCAN single point with Bader charges (8 atoms, 1,024 k-points, spin-polarised): 46 s on 16 vCPUs (AMD EPYC)."]}}